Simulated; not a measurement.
{"formula": "Zr6SnBi", "space_group": "Pm-3", "property": "magnetic ground state among collinear orders", "method": {"name": "r²SCAN", "program": "dft", "known_error": "On metals with no moment on V to Ni or in an f shell in our tests, it told rightly whether a magnet has a net moment or is an antiferromagnet in 4 of 7, gave moments to 7 of 18 that have no magnetic order, and made weak magnets' moments several times too large. Its competing phases and elements may have used any of our builds. Put on one zero, their energies agreed within 0.13 meV per atom in nine of ten, but about one magnetic run in fifty ended in another state."}, "notes": ["The values leave out spin–orbit coupling."], "caution": "Some of these results are doubtful; see the notes after them.", "structure": {"cell": {"a": 5.664}, "sites": [["Zr", "6f", 0.2469, 0, 0.5], ["Sn", "1a", 0, 0, 0], ["Bi", "1b", 0.5, 0.5, 0.5]], "relaxed_in": "r²SCAN", "starting_structure": "a calculated one from the Alexandria database"}, "values": {"magnetic_order": "ferromagnetic", "kind_of_order_is_decided_in_this_method": false, "net_moment_μB_per_formula_unit": 0.28, "magnetisation_T": 0.018, "spin_polarisation_at_fermi_level_percent": -5, "list_of_orders": [{"order": "parallel spins (0.2 μB on Zr)", "energy_meV_per_magnetic_atom": 0}, {"order": "no moments", "energy_meV_per_magnetic_atom": 0.6}]}, "ground_state": {"method": "r²SCAN", "program": "dft", "energy_above_hull_meV_per_atom": 41}, "notes_on_the_results": {"notes": ["By their coarse meshes of k-points, the list's energies can be several meV off.", "The polarisation is averaged over about 0.1 eV, and is negative since it favours the minority spin.", "The magnetic order is undecided, since the lowest states are too close to rank with confidence. The values are for one of them. The moment lies between the atoms. DFT often gives a metal weak moments that the real one lacks, so this one's may not be real.", "This is the lowest state found from ten collinear starts. The list's distances and energies, per Zr, are from rougher runs with fewer k-points, on the structure relaxed from parallel spins. With the full k-points, and relaxed only where that promised a gain, the best other state lies 0.1 meV per Zr higher.", "Its states at the Fermi level have no value with spin–orbit coupling, since the ground state and the further runs with it and without it don't all have the same net moment, which may or may not be the coupling's doing."]}}